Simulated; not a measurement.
{"defect": "Zn in place of Al", "place": "2.3 Å into the amorphous Al₂O₃ from interface 2, amorphous In₃GaZn₂O₈ over amorphous Al₂O₃", "stack": "amorphous Al₂O₃ on amorphous In₃GaZn₂O₈", "series": ["Zn on the Al site of amorphous Al₂O₃ in a stack of amorphous Al₂O₃ on amorphous In₃GaZn₂O₈, by its depth at interface 2, amorphous In₃GaZn₂O₈ over amorphous Al₂O₃"], "model": "The clean cell has 270 atoms and is 11.0 × 11.0 Å in the plane. It repeats 15 Å of amorphous In₃GaZn₂O₈ and 12 Å of amorphous Al₂O₃, with no vacuum. The periodic stack has 15 Å of amorphous In₃GaZn₂O₈ and 12 Å of amorphous Al₂O₃, with two abrupt interfaces and no hydrogen. Both glasses were melted and quenched together, with walls to keep their cations from mixing, on the learned potential NEP89, and then annealed on the learned potential PET-MAD, while a restraint kept the layers from polarising along the normal. This one was chosen from 8 that r²SCAN relaxed, by their energies, gaps, built-in fields and odd coordinations. It was quenched as InGaZnO₄, and In then replaced half of the Ga, evenly in depth and on the sites with more neighbours. r²SCAN aged it by keeping whichever of 882 local disturbances lowered it, and relaxed its atoms and its period at a fixed area. The glass rearranged on that replacement, with atoms moving by up to 2.1 Å, so a site may have other neighbours than in the InGaZnO₄ stack. It is one model of many possible local structures.", "method": "Plane-wave PAW DFT in our DFT code, with waves that fade out about a cutoff of 510 eV and end at 561, the one k-point (¼, ¼, ¼) and 0.01 eV of Gaussian smearing. The meta-GGA r²SCAN and the screened hybrid HSE06 each relaxed all the atoms, at a fixed lattice. The learned potential PET-MAD, which knows no charge, relaxed 50 starts near this site and proposed 15 forms. Rough neutral single points, and then the relaxed states' orbitals, suggested which charges could be stable with the Fermi level between about -0.4 and 3.9 eV on HSE06's scale below. No charge past ±4 was tried, nor past ±2 in a cell that differs from the clean one only by an O atom or an added H. r²SCAN relaxed the likeliest forms, and some that were built by rule, with the charge +1, 0 or −1. In each charge that it held, it also relaxed any new form among the lowest two that another learned potential found from those forms and 32 or more distortions. That search had two rounds, whose starts and forms are counted together, repeats included. The second had more and other distortions, and handed up to twice as many forms to r²SCAN. HSE06 relaxed the lowest of them and further starts, with the charge +1, 0 or −1. Each charge's lowest state was then solved again, in every functional, with a free spin and a search for lower electronic states. A charge counts only if it stays at the defect. Its periodic images are removed by this study's own solution of Komsa and Pasquarello's model, with a Gaussian charge and a fitted dipole between layers of calculated permittivity, lined up at the far atoms. As a check, HSE06 relaxed each state again in a cell of twice the area, without that search. A layer's band edges are calculated apart, in the same functional on a k-mesh, and lined up by the potential at its inner atoms. They are the bulk material's, and lack a thin layer's confinement, though a monolayer's are those of the lone sheet. A crystal's have r²SCAN's shift from spin–orbit coupling, which nothing else has, and a glass's lie in the tails of its bands. No energy has vibrations or temperature.", "known_errors": "Against 10 measured levels of dangling bonds at Si and SiC under SiO₂, HSE06 was 0.58 eV off on average (28% of the gap). That failed our check, as it did no better between like cases than predicting no change. On Si its +1/0 levels were on average 0.31 eV too low (28%), and its 0/−1 levels 0.13 eV too high (12%). On SiC those of a C adatom over a second-layer C, which may not be the measured centre, were 2.01 eV too high (62%). Against 46 measured levels of main-group defects in bulk crystals, placed in the middle of such stacks' channels, HSE06 gave a value for 43, and was 0.13 eV off on average (7% of the gap). That missed our marks, but beat predicting no change between like cases. Against 24 measured levels of transition metals placed likewise, HSE06 was 0.18 eV off on average (13% of the gap). That passed our check. Against 9 measured levels in insulators, which are less surely assigned, HSE06 gave a value for 7, and was 0.54 eV off on average (8% of the insulator's calculated gap), mostly too low. That missed our marks, but beat predicting no change between like cases. Against 36 measured valence offsets at insulators, HSE06 was 0.73 eV off on average (36% of their size), mostly too low. That missed our marks, but beat predicting no change between like cases. HSE06's isotropic hyperfine couplings were a median of 22% from 9 measured ones. That missed our marks, but beat predicting no change between like cases. A 4×4 k-mesh moved r²SCAN's formation energies of seven defects by up to 0.03 eV (about 1%) in a stack on Si that is 12 Å wide, and a Si vacancy's by 0.18 eV (about 5%) in one of 11 Å. The search for forms had one round unless the method says two, and it can miss a lower one, above all in a glass. After one round, a harder search put some charge over 0.1 eV lower in r²SCAN in 18 of 70 random defects, by 0.55 eV on average (19% of those formation energies) and up to 1.3. After two, a third round did so in 8 of 50 others, by 0.47 eV on average (23% of those formation energies) and up to 1.0. A state with fewer than two unpaired electrons had our DFT code's light search for lower electronic states, and its standard one lowered none of 180 such states. In 139 defects, VASP's r²SCAN levels on the same structures differed by 0.02 eV on average (0.8% of the first layer's HSE06 gap).", "notes": ["In charge 0 the atoms ended in different forms in HSE06 and r²SCAN, so part of their difference is one of structure.", "The defect may have further levels in its own layer's wider gap, since a charge whose orbital lies in the bands of amorphous In₃GaZn₂O₈ can't be kept on it here.", "A level within about 1 eV of an edge of amorphous Al₂O₃ may be that of a carrier which the glass traps by itself, beside the defect."], "conventions": "Edges, levels and orbitals count from each functional's own valence edge of amorphous In₃GaZn₂O₈, where that layer comes nearest to the defect. A formation energy has the Fermi level there, and exchanges atoms with hcp Zn and fcc Al. A solid element has its r²SCAN structure, a dense k-mesh, and no spin unless it's Cr, Mn, Fe, Co or Ni. A hybrid's energy for a metal is a doubtful zero, as the program often warned there of an unstable state, and its search lowered Co and Ni by 0.1 to 0.3 eV an atom. Atoms keep their numbers in the clean stack. The near atoms' places count from the defect's centre, with z across the layers. Each is at its periodic image nearest that, so a bond may cross the cell's edge. An IAO charge is an atom's charge in our DFT code's intrinsic atomic orbitals. A distortion includes any shift of whole layers against each other, which so small a cell can exaggerate.", "the_site_in_the_clean_stack_in_HSE06": {"atoms": [{"atom": "Al173", "bonds_angstrom": ["O 1.720", "O 1.732", "O 1.748", "O 1.788"], "bond_angles_degrees": [92.7, 98.9, 105.1, 112.4, 119.6, 127.9], "iao_charge": 1.33}]}, "band_edges_eV": {"HSE06": {"amorphous In₃GaZn₂O₈": {"valence": 0.0, "conduction": 2.26}, "amorphous Al₂O₃": {"valence": -0.4, "conduction": 5.04}}, "HISS": {"amorphous In₃GaZn₂O₈": {"valence": 0.0, "conduction": 3.19}, "amorphous Al₂O₃": {"valence": -0.49, "conduction": 6.01}}, "TASK": {"amorphous In₃GaZn₂O₈": {"valence": 0.0, "conduction": 2.07}, "amorphous Al₂O₃": {"valence": -0.52, "conduction": 5.59}}, "r²SCAN": {"amorphous In₃GaZn₂O₈": {"valence": 0.0, "conduction": 1.18}, "amorphous Al₂O₃": {"valence": -0.4, "conduction": 3.97}}}, "lowest held charges as the Fermi level rises through the gap of amorphous In₃GaZn₂O₈": {"HSE06": ["0", "−1"], "HISS": ["0", "−1"], "TASK": ["−1"], "r²SCAN": ["−1"]}, "charge_transition_levels": [{"charges": "0/−1", "eV": {"HSE06": 0.63, "HISS": 1.14, "TASK": -0.28, "r²SCAN": -0.53}, "against amorphous In₃GaZn₂O₈": {"in the gap": ["HSE06", "HISS"], "under the valence edge": ["TASK", "r²SCAN"]}, "in_HSE06": {"both_charges_can_be_the_lowest": true, "note": "The two charges differ in their bonds, so the distortion and any relaxation energy include that rebonding, which may have a barrier.", "from the edges of amorphous In₃GaZn₂O₈, eV": {"over_valence": 0.63, "under_conduction": 1.63}, "from the edges of amorphous Al₂O₃, eV": {"over_valence": 1.03, "under_conduction": 4.4}, "at the fixed atoms of charge 0": {"vertical_level_eV": 2.05, "relaxation_energy_eV": 1.41}, "eV in a cell of twice the area": 0.65}}], "charge_states": [{"charge": "0", "formation_energy_eV": {"HSE06": 6.06, "HISS": 6.25, "r²SCAN": 6.43}, "in_HSE06": {"net_spin_moment_mu_B": 1, "atoms": [{"atom": "Zn271", "bonds_angstrom": {"O108": 1.869, "O235": 1.914, "O120": 1.954, "O124": 1.956}, "bond_angles_degrees": [85.7, 100.9, 106.0, 113.9, 114.4, 132.1], "iao_charge": 1.57}, {"atom": "O120", "bonds_angstrom": {"Al155": 1.928, "Zn271": 1.954, "Zn55": 2.12}, "bond_angles_degrees": [88.6, 118.1, 152.3], "iao_charge": -0.68, "iao_charge_in_the_clean_stack": -1.04}, {"atom": "O97", "bonds_angstrom": {"Al170": 1.802, "Al165": 1.849, "In9": 2.172}, "bond_angles_degrees": [108.8, 110.6, 126.8], "iao_charge": -0.87, "iao_charge_in_the_clean_stack": -0.86}, {"atom": "Al187", "bonds_angstrom": {"O99": 1.762, "O92": 1.779, "O251": 1.795, "O249": 1.922}, "bond_angles_degrees": [91.0, 93.6, 101.3, 112.4, 117.2, 127.8], "iao_charge": 1.32, "iao_charge_in_the_clean_stack": 1.33}], "new_bonds_angstrom": {"O108–Zn271": 1.87, "O120–Zn271": 1.95, "O124–Zn271": 1.96, "O235–Zn271": 1.91}, "broken_bonds_angstrom": {"O97–Al187": 2.38}, "largest_move_of_a_host_atom_angstrom": {"within 5 Å": 0.34, "beyond": 0.27}, "hirshfeld_spins": {"O120": 0.79}, "hyperfine_couplings_MHz": [{"atom": "O120", "isotope": "O-17", "isotropic": -52.2, "principal_values": [-309.1, 75.3, 77.1]}, {"atom": "O252", "isotope": "O-17", "isotropic": -30.1, "principal_values": [-67.0, -11.8, -11.5]}, {"atom": "Zn271", "isotope": "Zn-67", "isotropic": -21.4, "principal_values": [-25.7, -21.6, -17.1]}, {"atom": "Al155", "isotope": "Al-27", "isotropic": -19.4, "principal_values": [-20.5, -20.3, -17.3]}], "localised_orbitals": [{"eV": 1.52, "spin": "down", "filling": 0.0, "share_on_the_near_atoms": 0.92, "largest_shares": {"O120": 0.73}}], "included_correction_for_periodic_images_eV": -0.01, "near_atoms_angstrom": {"Zn271": [0.0, 0.0, 0.0], "O108": [1.34, -1.11, -0.68], "O235": [0.06, 1.61, -1.04], "O120": [-0.44, -0.33, 1.87], "O124": [-1.81, -0.62, -0.39], "Al155": [-2.3, -0.41, 1.37], "Al191": [1.41, 2.52, -0.44], "Al185": [2.69, -1.2, 0.4], "Al141": [1.07, -1.39, -2.45], "O136": [2.43, -0.2, 1.84], "O118": [1.26, 2.43, 1.36], "Al190": [-1.78, -0.75, -2.4], "O252": [-2.19, 1.3, 1.89], "Al144": [-1.35, 2.21, -1.88], "O111": [-0.63, -2.09, -2.34], "O86": [2.86, 1.51, -0.26], "Zn55": [1.15, -0.67, 3.23], "Al170": [-2.61, 2.85, 1.01], "O99": [-4.0, -0.7, 0.67], "O249": [4.34, -0.91, -0.32], "O97": [-4.34, 2.48, 0.7], "O92": [4.71, 0.82, 1.72], "Al187": [-5.35, 0.36, 0.28], "O251": [5.42, 1.35, -1.2], "Al165": [-4.88, 3.18, -0.92], "In9": [-5.42, 2.57, 2.58]}}, "change of HSE06's formation energy in a cell of twice the area, eV": -0.03, "higher_forms_without_the_electronic_search": {"HSE06": [{"eV_higher": 0.63, "net_spin_moment_mu_B": 1, "new_bonds_angstrom": {"O71–Al191": 1.88, "O108–Zn271": 2.02, "O118–Zn271": 2.03, "O120–Zn271": 1.92, "O134–Al171": 2.16, "O235–Zn271": 1.98}, "broken_bonds_angstrom": {"O118–Al191": 3.04}}]}}, {"charge": "−1", "formation_energy_eV": {"HSE06": 6.69, "HISS": 7.4, "r²SCAN": 5.89}, "in_HSE06": {"net_spin_moment_mu_B": 0, "atoms": [{"atom": "Zn271", "bonds_angstrom": {"O120": 1.876, "O108": 1.886, "O235": 1.949, "O124": 1.982}, "bond_angles_degrees": [86.1, 96.7, 103.3, 114.4, 115.7, 136.6], "iao_charge": 1.55}], "new_bonds_angstrom": {"O108–Zn271": 1.89, "O120–Zn271": 1.88, "O124–Zn271": 1.98, "O235–Zn271": 1.95}, "largest_move_of_a_host_atom_angstrom": {"within 5 Å": 0.26, "beyond": 0.21}, "included_correction_for_periodic_images_eV": 0.1, "near_atoms_angstrom": {"Zn271": [-0.01, -0.04, 0.03], "O108": [1.37, -1.1, -0.71], "O235": [0.05, 1.58, -1.04], "O120": [-0.48, -0.5, 1.79], "O124": [-1.86, -0.57, -0.45], "Al155": [-2.21, -0.38, 1.4], "Al191": [1.4, 2.48, -0.44], "Al185": [2.68, -1.18, 0.4], "Al141": [1.06, -1.4, -2.45], "Al190": [-1.79, -0.73, -2.36], "O118": [1.27, 2.43, 1.36], "O136": [2.45, -0.21, 1.88], "Al144": [-1.36, 2.2, -1.86], "O111": [-0.64, -2.09, -2.35], "O86": [2.86, 1.49, -0.26], "Zn55": [0.9, -0.65, 3.05], "O252": [-2.28, 1.35, 1.9]}}, "change of HSE06's formation energy in a cell of twice the area, eV": -0.02, "higher_forms_without_the_electronic_search": {"r²SCAN": [{"eV_higher": 0.95, "net_spin_moment_mu_B": 0, "new_bonds_angstrom": {"O71–Al191": 1.91, "O108–Zn271": 1.99, "O118–Zn271": 2.17, "O120–Zn271": 1.91, "O124–Zn271": 2.3, "O235–Zn271": 1.99}, "broken_bonds_angstrom": {"O118–Al191": 2.96}}]}}], "to_add_to_HSE06's_formation_energies_eV": {"with Al from amorphous Al₂O₃ that is in equilibrium with the element O": -7.49}, "HSE06's levels beyond that range, without the electronic search, eV": {"+1/0": -1.2}, "charges_tried_and_not_held": {"r²SCAN": {"+1": "a hole lay in the stack's own filled states, wholly or in part"}}, "agreement_of_the_functionals": {"formation_energies_of_one_sign": "2 of 2"}, "run_times": ["r²SCAN relaxation in our DFT code (270 atoms): 64 s on 16 vCPUs (AMD EPYC).", "search of the defect's forms with the learned potential PET-MAD, 2 runs (270 atoms): 315 to 321 s each on 16 vCPUs (Intel Xeon).", "r²SCAN single point with a search for lower states in our DFT code (270 atoms): 129 s on 16 vCPUs (AMD EPYC).", "r²SCAN rough single points on the proposed forms in our DFT code, 3 runs (270 atoms): 116 to 194 s each on 16 vCPUs (AMD EPYC, Intel Xeon 6975P-C).", "r²SCAN relaxation in our DFT code, 18 runs (270 atoms): 13 to 36 s each on one H100.", "relaxations with a learned potential, and not DFT, 3 runs (270 atoms): 10 to 19 s each on one shared H100.", "r²SCAN single point with a search for lower states in our DFT code, 2 runs (270 atoms): 16 to 21 s each on one H100.", "HSE06 relaxation in our DFT code, 2 runs (270 to 540 atoms): 25 to 32 s each on one H200.", "HSE06 single point with a search for lower states in our DFT code (270 atoms): 598 s on 32 vCPUs (AMD EPYC).", "HSE06 relaxation in our DFT code, 6 runs (270 to 540 atoms): 19 to 135 s each on one H100.", "HSE06 single point with a search for lower states in our DFT code, 4 runs (270 atoms): 38 to 194 s each on one H100.", "HISS single point with a search for lower states in our DFT code, 2 runs (270 atoms): 52 to 67 s each on one H100.", "HISS single point with a search for lower states in our DFT code (270 atoms): 909 s on 32 vCPUs (Intel Xeon).", "TASK single point with a search for lower states in our DFT code, 2 runs (270 atoms): 17 to 20 s each on one H100.", "TASK single point with a search for lower states in our DFT code (270 atoms): 136 s on 16 vCPUs (AMD EPYC)."]}